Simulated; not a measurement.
{"formula": "Ta7V6", "space_group": "R-3m", "property": "optical response and colour of a metal", "method": {"name": "r²SCAN", "program": "dft", "known_error": "In our tests on 21 metals, its reflectance near 633 nm missed the measured one by 4 percentage points in the median, but by 19 to 28 in copper, TiN and AuAl₂, and in an earlier test by 38 in VN."}, "notes": ["The spectrum is that of independent particles, without local fields or spin–orbit coupling. The free electrons' damping isn't calculated, but taken as 0.1 eV. The transitions between bands are smeared by 0.1 eV, and their lifetimes, which would smooth peaks and dips, are left out.", "A reflectance is a flat surface's at normal incidence, and the colour is that of its mirror reflection in daylight. They and ε are means over polarisations. The film is free-standing and has that mean ε, and the sunlight is AM1.5G. The sphere is far smaller than the wavelength, and a value for a range is a mean over photon energy.", "The lowest plasmon is taken as the first energy at which ε₁ rises through zero with an ε₂ under 2, or under 5 if that zero is sharp. The strongest peak of energy loss can lie far higher. Over 8 eV ε₁ often grazes zero, so the plasmon can be many eV wide, and another zero could have counted. Its energy hasn't been tested against measurement."], "values": {"unscreened_plasma_energy_of_free_electrons_eV": 2.51, "least_unscreened_plasma_energy_over_polarisations_eV": 2.14, "polarisation_of_plasmon_and_onset": "across c", "lowest_plasmon_eV": 21.52, "interband_onset_eV": null, "reflectance_percent": {"450 nm": 61, "550 nm": 61, "633 nm": 60, "650 nm": 61}, "permittivity_at_633_nm": {"ε1": 2.2, "ε2": 33}, "interband_ε2": {"0.5 eV": 86, "0.75 eV": 58, "1 eV": 47, "1.25 eV": 43, "1.5 eV": 41, "2 eV": 33, "3 eV": 21, "5 eV": 12}, "colour_CIELAB": {"L*": 82, "a*": 0, "b*": 0, "C*": 1}, "sunlight_absorbed_by_an_opaque_piece_percent": 38, "daylight_through_a_10_nm_film_percent": 13, "width_of_hyperbolic_range_eV": 0.0, "absorption_of_a_small_sphere_in_water_um2_per_um3": {"400 to 700 nm": 9.8, "700 to 1350 nm": 3.2}, "mean_interband_ε2_from_800_to_2500_nm": 51}, "structure": {"cell": {"a": 5.056, "c": 28.184}, "sites": [["Ta", "3a", 0, 0, 0], ["Ta", "6c", 0, 0, 0.1674], ["Ta", "6c", 0, 0, 0.352], ["Ta", "6c", 0, 0, 0.4548], ["V", "18h", 0.1637, 0.8363, 0.7429]], "relaxed_in": "r²SCAN", "starting_structure": "a calculated one from the Open Quantum Materials Database"}, "ground_state": {"method": "r²SCAN", "program": "dft", "energy_above_hull_meV_per_atom": 38, "magnetic_order": "none"}, "notes_on_the_results": {"notes": ["The free electrons' plasma energy is 2.51 eV (2.7 across c and 2.1 along c). The plasmon is given for light polarised across c, where the crystal conducts best. That polarisation's ε₁ first rises through zero at 0.65 eV, but with an ε₂ of 69 that is too damped to count as a plasmon. The lowest zero that is sharp, or has little loss, is the plasmon at 21.52 eV.", "For light polarised across c, the ε₂ of the transitions between bands is already over 1 at 0.3 eV, the lowest energy that is looked at, so no onset is given. A clear window, in which it stays under 1 just above the plasmon, is looked for only where the plasmon lies under 5 eV.", "The absorption of a small sphere of it in water has no strong, clear peak between 0.5 and 5 eV, but rises to 46 μm² per μm³ by 5 eV. The sphere's plasmon needs ε₁ near −3.5 and a small ε₂.", "From 0.41 eV to 0.64 eV, ε₁ is negative for one polarisation and positive for another, and that is the widest of several such stretches. But to count as hyperbolic it has to be larger in size than ε₂ in both, and no such range is 0.05 eV wide. Within that stretch it comes nearest at 0.53 eV, where ε is −7.8 + 86i across c and 7.4 + 81i along c."]}, "run_times": {"this_property": ["r²SCAN single point with independent-particle optics (13 atoms, 338 k-points, 169-point k-mesh for the optics, 214 bands, k·p interpolation between the k-points): 2.1 min on 4 vCPUs (AMD EPYC)."]}}